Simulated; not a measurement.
{"material": "Cr(110) on NbB(111) (CrB structure)", "family": "metal films on borides", "design": {"metal": "Cr(110)", "substrate": "NbB(111)"}, "interface": "Cr(110) on NbB(111) (CrB structure)", "metal_structure": "bcc", "model": "A clean film on a clean face, at 0 K. It is strained to a common cell with at least six of its atoms to a layer, and never to a smaller one or a multiple of that, even where the two lattices match, so it usually meets the face at many different sites. The work of adhesion is the work to part them, or twice the metal's surface energy if that is less. The contact angle follows from it by the Young–Dupré equation.", "method": "r²SCAN+rVV10 with PAW at 450 eV, in our DFT code. The learned potential PET-MAD searched for the face's reconstruction and the film's placing, and DFT relaxed the lowest that it found, with the ceramic's lower half held and the film's outer layers rigid. There is no dipole correction. Each material's crystal and surface energy, and an insulator's band edges, were calculated once beforehand, and aren't among this design's timed runs.", "check_against_measurements": {"summary": "The work of adhesion was compared with published wetting, mostly read at second hand (Samsonov 1973, Passerone 2006 and 2007, and others). Nearly all is of liquid drops, whose works were divided by 0.78, the median ratio of the liquids' measured tensions to the calculated surface energies. On 18 pairs, changes were 1.21 J/m² off, against 1.36 for predicting none. All 18 were calculated to wet fully, though 13 were measured at over 90°, perhaps on oxidised faces. Each value is then twice the metal's surface energy, whatever the substrate. With one disputed pair, Cu on TiB₂, the method is no better than predicting no change. The height is unchecked. Those pairs are all on TiB₂, ZrB₂ and HfB₂, so the other borides are unchecked, as are films of Sb, Bi and compounds.", "properties": {"work of adhesion": {"bar": "missed, with an error in a change of 1.21 J/m² where at most 0.45 was allowed, and 55% of signs right where 80% were needed", "least_change_taken_as_resolved": "1.3 J/m²"}}}, "warnings": ["This method makes chromium far too magnetic, with 2.4 to 2.8 μB inside test films and a lattice constant of 2.945 Å in our DFT code, and 2.7 μB and 2.950 Å for the crystal in VASP, against a measured 0.62 μB and 2.884 Å (as quoted by Harris-Lee et al. 2021, arXiv:2103.02532). Held nonmagnetic, in cells of other strains, its surface energy was a quarter higher, and its work to part about 0.1 J/m² higher on three oxides and 1.0 higher on one nitride. So its values needn't be real chromium's.", "The pair was screened for reactions by a potential with no spin, which can miss this metal's."], "caution": "Some of these results are doubtful; see the notes after them.", "work_of_adhesion_J_per_m2": 4.22, "work_to_part_J_per_m2": 4.22, "work_to_part_before_sides_relax_J_per_m2": 4.59, "work_to_part_by_PET_MAD_J_per_m2": 4.9, "given_back_as_sides_relax_J_per_m2": {"film": 0.16, "ceramic": 0.21}, "contact_angle_degrees": 70, "metal_surface_energy_J_per_m2": 3.13, "ceramic_surface_energy_mean_of_both_faces_J_per_m2": 3.44, "first_layer_above_highest_ceramic_atom_angstrom": 1.81, "first_layer_to_nearest_ceramic_atom": {"Cr–B": {"least_angstrom": 2.22, "mean_angstrom": 2.51, "film_atoms": 10, "film_atoms_near_the_least": 6, "near_means_within_angstrom": 0.35}, "Cr–Nb": {"least_angstrom": 2.49, "mean_angstrom": 2.7, "film_atoms": 10, "film_atoms_near_the_least": 9, "near_means_within_angstrom": 0.35}}, "in_the_top_angstrom_of_a_cell_of_the_bare_face": "2 B and 2 Nb", "area_angstrom2": 61.8, "film_principal_strains": [0.0671, -0.0558], "angle_as_laid_between_film_shortest_in_plane_bond_and_face_shortest_repeat_degrees": 19.7, "k_mesh": [4, 3, 1], "crystals": ["NbB is indexed in Cmcm, with a = 3.293 Å, b = 8.729 Å, c = 3.163 Å, as DFT relaxed it. It started from the Crystallography Open Database's entry 1511254, which PET-MAD relaxed first."], "structure_relaxed_by_PET_MAD": {"cell_angstrom": [[-5.827, -4.416, 0.0], [2.34, -8.831, 0.0], [0.0, 0.0, 26.083]], "elements": ["B", "B", "B", "Nb", "Nb", "Nb", "Nb", "Nb", "Nb", "B", "B", "B", "B", "B", "B", "Nb", "Nb", "Nb", "Nb", "Nb", "Nb", "B", "B", "B", "B", "B", "B", "Nb", "Nb", "Nb", "Nb", "Nb", "Nb", "B", "B", "B", "B", "B", "B", "Nb", "Nb", "Nb", "Nb", "Nb", "Nb", "B", "B", "B", "Cr", "Cr", "Cr", "Cr", "Cr", "Cr", "Cr", "Cr", "Cr", "Cr", "Cr", "Cr", "Cr", "Cr", "Cr", "Cr", "Cr", "Cr", "Cr", "Cr", "Cr", "Cr", "Cr", "Cr", "Cr", "Cr", "Cr", "Cr", "Cr", "Cr", "Cr", "Cr", "Cr", "Cr", "Cr", "Cr", "Cr", "Cr", "Cr", "Cr"], "positions_angstrom": [[0.075, -0.478, 5.5], [-2.25, -9.309, 5.5], [-1.087, -4.894, 5.5], [-2.317, -6.939, 5.596], [-1.155, -2.523, 5.596], [-3.479, -11.354, 5.596], [-4.621, -8.679, 6.088], [-3.458, -4.263, 6.088], [0.044, -8.679, 6.088], [-4.763, -6.29, 6.096], [-1.26, -10.705, 6.096], [-0.098, -6.29, 6.096], [0.095, -2.763, 7.583], [-2.23, -11.595, 7.583], [-1.067, -7.179, 7.583], [-0.025, -0.367, 7.799], [-2.349, -9.198, 7.799], [-1.187, -4.783, 7.799], [-3.477, -6.543, 8.24], [-2.315, -2.128, 8.24], [1.188, -6.543, 8.24], [1.059, -4.148, 8.431], [-3.606, -4.148, 8.431], [-0.103, -8.564, 8.431], [-4.556, -5.042, 9.824], [-1.054, -9.459, 9.824], [0.098, -5.049, 9.832], [-0.018, -2.65, 10.005], [-2.354, -11.482, 10.014], [-1.185, -7.077, 10.002], [-3.492, -8.839, 10.463], [-2.308, -4.393, 10.46], [1.192, -8.819, 10.504], [-3.604, -6.436, 10.63], [-2.457, -1.993, 10.649], [1.027, -6.428, 10.666], [-4.564, -7.347, 12.046], [-3.383, -2.882, 12.049], [0.104, -7.316, 12.061], [-4.576, -4.951, 12.264], [-1.194, -9.352, 12.303], [-0.1, -4.929, 12.267], [-2.335, -6.771, 12.539], [-1.099, -2.201, 12.584], [-3.465, -11.146, 12.601], [-3.654, -8.748, 12.853], [-2.376, -4.146, 12.902], [1.103, -8.685, 12.968], [-4.273, -11.846, 14.82], [-4.566, -16.52, 14.777], [-4.616, -20.644, 14.678], [-7.183, -16.138, 14.332], [-1.906, -16.063, 14.396], [-2.677, -9.425, 14.652], [-3.17, -13.931, 14.636], [-3.008, -18.574, 14.695], [-5.762, -14.083, 14.7], [-6.104, -18.521, 14.693], [-1.788, -18.439, 16.587], [-4.385, -14.092, 16.625], [-4.607, -18.514, 16.614], [-7.18, -14.055, 16.584], [-1.603, -14.038, 16.56], [-2.831, -11.817, 16.56], [-3.097, -16.262, 16.574], [-5.675, -11.869, 16.632], [-5.914, -16.291, 16.581], [-6.133, -20.65, 16.549], [-4.267, -11.851, 18.5], [-4.496, -16.267, 18.5], [-4.726, -20.682, 18.5], [-7.295, -16.267, 18.5], [-1.697, -16.267, 18.5], [-2.753, -9.643, 18.5], [-2.982, -14.059, 18.5], [-3.211, -18.474, 18.5], [-5.781, -14.059, 18.5], [-6.01, -18.474, 18.5], [-1.812, -18.474, 20.583], [-4.382, -14.059, 20.583], [-4.611, -18.474, 20.583], [-7.18, -14.059, 20.583], [-1.582, -14.059, 20.583], [-2.867, -11.851, 20.583], [-3.097, -16.267, 20.583], [-5.666, -11.851, 20.583], [-5.896, -16.267, 20.583], [-6.125, -20.682, 20.583]]}, "structure_relaxed_by_DFT": {"cell_angstrom": [[-5.827, -4.416, 0.0], [2.34, -8.831, 0.0], [0.0, 0.0, 26.083]], "elements": ["B", "B", "B", "Nb", "Nb", "Nb", "Nb", "Nb", "Nb", "B", "B", "B", "B", "B", "B", "Nb", "Nb", "Nb", "Nb", "Nb", "Nb", "B", "B", "B", "B", "B", "B", "Nb", "Nb", "Nb", "Nb", "Nb", "Nb", "B", "B", "B", "B", "B", "B", "Nb", "Nb", "Nb", "Nb", "Nb", "Nb", "B", "B", "B", "Cr", "Cr", "Cr", "Cr", "Cr", "Cr", "Cr", "Cr", "Cr", "Cr", "Cr", "Cr", "Cr", "Cr", "Cr", "Cr", "Cr", "Cr", "Cr", "Cr", "Cr", "Cr", "Cr", "Cr", "Cr", "Cr", "Cr", "Cr", "Cr", "Cr", "Cr", "Cr", "Cr", "Cr", "Cr", "Cr", "Cr", "Cr", "Cr", "Cr"], "positions_angstrom": [[0.075, -0.478, 5.5], [-2.25, -9.309, 5.5], [-1.087, -4.894, 5.5], [-2.317, -6.939, 5.596], [-1.155, -2.523, 5.596], [-3.479, -11.354, 5.596], [-4.621, -8.679, 6.088], [-3.458, -4.263, 6.088], [0.044, -8.679, 6.088], [-4.763, -6.29, 6.096], [-1.26, -10.705, 6.096], [-0.098, -6.29, 6.096], [0.095, -2.763, 7.583], [-2.23, -11.595, 7.583], [-1.067, -7.179, 7.583], [-0.025, -0.367, 7.799], [-2.349, -9.198, 7.799], [-1.187, -4.783, 7.799], [-3.477, -6.543, 8.24], [-2.315, -2.128, 8.24], [1.188, -6.543, 8.24], [1.059, -4.148, 8.431], [-3.606, -4.148, 8.431], [-0.103, -8.564, 8.431], [-4.556, -5.03, 9.822], [-1.061, -9.446, 9.826], [0.101, -5.034, 9.826], [-0.017, -2.635, 9.998], [-2.355, -11.466, 10.006], [-1.188, -7.058, 9.988], [-3.486, -8.808, 10.438], [-2.311, -4.372, 10.447], [1.177, -8.796, 10.482], [-3.6, -6.412, 10.611], [-2.465, -1.976, 10.642], [1.033, -6.406, 10.634], [-4.531, -7.328, 12.042], [-3.39, -2.878, 12.039], [0.097, -7.312, 12.058], [-4.616, -4.939, 12.229], [-1.192, -9.348, 12.275], [-0.056, -4.916, 12.228], [-2.304, -6.696, 12.523], [-1.114, -2.215, 12.566], [-3.484, -11.108, 12.574], [-3.577, -8.711, 12.775], [-2.39, -4.18, 12.848], [1.102, -8.682, 12.938], [-4.263, -11.857, 14.904], [-4.543, -16.41, 14.871], [-4.659, -20.681, 14.799], [-7.224, -16.167, 14.427], [-1.818, -16.147, 14.534], [-2.723, -9.493, 14.735], [-3.092, -13.978, 14.765], [-3.135, -18.553, 14.823], [-5.744, -14.049, 14.797], [-6.053, -18.503, 14.777], [-1.795, -18.459, 16.852], [-4.39, -14.086, 16.877], [-4.616, -18.505, 16.863], [-7.179, -14.058, 16.829], [-1.605, -14.051, 16.804], [-2.841, -11.824, 16.825], [-3.092, -16.27, 16.832], [-5.663, -11.864, 16.89], [-5.916, -16.278, 16.833], [-6.138, -20.663, 16.814], [-4.267, -11.852, 18.925], [-4.496, -16.268, 18.925], [-4.726, -20.684, 18.925], [-7.295, -16.268, 18.925], [-1.697, -16.268, 18.925], [-2.753, -9.644, 18.925], [-2.982, -14.06, 18.925], [-3.211, -18.476, 18.925], [-5.781, -14.06, 18.925], [-6.01, -18.476, 18.925], [-1.812, -18.476, 21.008], [-4.382, -14.06, 21.008], [-4.611, -18.476, 21.008], [-7.181, -14.06, 21.008], [-1.583, -14.06, 21.008], [-2.867, -11.852, 21.008], [-3.097, -16.268, 21.008], [-5.666, -11.852, 21.008], [-5.896, -16.268, 21.008], [-6.125, -20.684, 21.008]]}, "notes_on_the_results": {"warnings": ["The ceramic's top, from which the height is taken, is at its highest B, and 0.20 Å above the bare face's. Of the atoms in its outer 1 Å, 2 of 6 B have risen by 0.11 to 0.20 Å, 1 of 6 Nb has risen by 0.13 Å, 2 of 6 B have sunk by 0.10 to 0.11 Å and 1 of 6 Nb has sunk by 0.12 Å. The rest have kept their heights within 0.1 Å."]}, "run_times": ["search of a film's placings with PET-MAD (88 atoms): 42 s on 16 vCPUs (Intel Xeon).", "r²SCAN+rVV10 relaxation of a slab in our DFT code, 6 runs (40 to 88 atoms): 23 to 455 s each on 16 vCPUs (AMD EPYC, Intel Xeon)."]}